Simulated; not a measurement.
{"formula": "ScPtZn2", "space_group": "Fm-3m", "property": "plasma frequency and Fermi velocity", "method": {"name": "r²SCAN", "program": "The DFT code and BoltzTraP2 26.3.1", "known_error": "In our tests on 28 metals, its plasma frequencies missed the measured ones by 13% in the median and were mostly too high, most of all in the magnets Fe and FeSn, at 1.7 and 2.6 times the measured."}, "notes": ["BoltzTraP2 interpolated the bands from 120 irreducible k-points. The sums over the Fermi surface are at 300 K, without spin–orbit coupling. The plasma frequency is Drude's, unscreened. All electrons are taken to have one mean free path λ, which isn't calculated. Correlations that make electrons heavier are left out."], "structure": {"cell": {"a": 6.248}, "sites": [["Sc", "4a", 0, 0, 0], ["Pt", "4b", 0.5, 0.5, 0.5], ["Zn", "8c", 0.25, 0.25, 0.25]], "relaxed_in": "r²SCAN", "starting_structure": "a calculated one from the Open Quantum Materials Database"}, "values": {"plasma_frequency_eV": 5.4, "rms_fermi_velocity_1e5_m_per_s": 7.26, "resistivity_times_mean_free_path_1e-16_ohm_m2": 12.5}, "ground_state": {"method": "r²SCAN", "program": "dft", "energy_above_hull_meV_per_atom": 53, "magnetic_order": "none"}, "notes_on_the_results": {"notes": ["On their own k-mesh, these sums have 0.32 states per eV and atom at the Fermi level.", "The remaining notes are on the crystal's structure and ground state.", "Another structure of this formula, one from OQMD in space group Pmmn, lies 29 meV per atom below the crystal."]}, "run_times": {"this_property": ["r²SCAN single point with band energies, 3 runs (4 atoms, 9×9×9 k-mesh): from 5 s (bands at 56 k-points) to 10 s (bands at 320 k-points) on 4 vCPUs (Intel Xeon), summing to 21 s.", "BoltzTraP2, band interpolation and Boltzmann transport, 2 runs (4 atoms, 3 bands): 7 s (120 irreducible k-points) and 8 s (56 irreducible k-points) on 4 vCPUs (Intel Xeon).", "Together these used 2.4 vCPU-minutes."]}}